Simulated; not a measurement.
{"formula": "PtAs2", "space_group": "Pa-3", "property": "sound speeds, the Debye temperature, and rough estimates of the thermal conductivity", "method": {"name": "Christoffel's equation for sound, starting from the crystal as relaxed in revPBE", "program": "dft", "run_in": "revPBE", "by_quantity": ["Debye temperature, longitudinal speed of sound, transverse speed of sound: revPBE, from the elastic constants"], "in_general": "The elastic constants, from strained cells in the ground state's own method, give the speeds and the Debye temperature. Cahill's model gives the conductivity of a glass, and Slack's formula a rough one for the crystal, with no scattering calculated and the anharmonicity guessed from Poisson's ratio. In our test on 51 measured crystals, with r²SCAN's elastic constants, Slack's was typically off by a factor of 2.6, either way. The ground state's own program gives the stresses. Our own scripts fit the elastic constants to them, and apply the published formulas."}, "values": {"longitudinal_sound_speed_of_a_polycrystal_in_km/s": 4.83, "shear_sound_speed_of_a_polycrystal_in_km/s": 2.82, "Debye_mean_of_the_sound_speeds_in_km/s": 3.11, "highest_sound_speed_in_any_direction_in_km/s": 5.24, "lowest_sound_speed_in_any_direction_in_km/s": 2.53, "acoustic_impedance_of_a_polycrystal_in_MRayl": 49.2, "Debye_temperature_from_the_elastic_constants_in_K": 348, "least_lattice_thermal_conductivity_at_300_K_by_Cahill's_model_in_W/(m_K)": 0.76, "lattice_thermal_conductivity_at_300_K_by_Slack's_formula_in_W/(m_K)": null}, "structure": {"cell": {"a": 6.084}, "sites": [["Pt", "4a", 0, 0, 0], ["As", "8c", 0.3835, 0.3835, 0.3835]], "relaxed_in": "revPBE", "starting_structure": "a measured one from the Crystallography Open Database"}, "notes_on_the_results": {"notes": ["Sound, from the elastic constants by the DFT code's revPBE: in a polycrystal 4.83 km/s lengthwise and 2.82 in shear, from a bulk modulus of 130 GPa, a shear modulus of 80.9 GPa and a density of 10.17 g/cm³. Its acoustic impedance is 49.2 MRayl.", "The three waves' speeds in km/s are 5.24, 2.53 and 2.53 along a. Over all directions they range from 2.53 to 5.24.", "Debye temperature: 348 K, from a mean speed of 3.11 km/s, which is over the single crystal's directions and weights the slowest waves most.", "Cahill's model gives 0.76 W/(m K) at 300 K for the conductivity that its lattice would have as a glass, which is roughly the least that it could have.", "In revPBE it is a metal, whose electrons carry and scatter heat, so Slack's estimate is left out."]}, "run_times": {"this_calculation": ["revPBE relaxation in a fixed cell for the elastic constants, 2 runs (12 atoms, 11×11×11 k-mesh, 4 steps): 2.0 to 3.4 min each on 16 vCPUs (Intel Xeon)."]}}